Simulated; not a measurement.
{"formula": "NiZn15", "space_group": "P-6m2", "property": "relaxed structure and formation energy", "method": {"name": "r²SCAN", "program": "dft", "known_error": "On alloys and other crystals with few anions or none in our tests, it missed measured formation enthalpies by 0.05 eV per atom and volumes by 1.5% on average. Its competing phases and elements may have used any of our builds. Put on one zero, their energies agreed within 0.13 meV per atom in nine of ten, but about one magnetic run in fifty ended in another state."}, "notes": ["A learned potential took the relaxation's first steps, and DFT finished it. No distortion of lower symmetry was looked for, except any that an order of spins or orbitals brings, so the crystal may be unstable against one.", "The hull is built from a list of measured and predicted phases of these elements, in the same method. Most of those were relaxed by a learned potential and then loosely by DFT, which in a few left the potential's cell as it was.", "In our tests the cohesive energies of 22 transition metals missed by 0.4 eV per atom on average, and a compound carries its elements' errors in proportion.", "The states at the Fermi level are averaged over about 0.1 eV.", "A label such as Zn1 counts that element's sites, in the structure's order.", "The formation energy is relative to ferromagnetic fcc Ni and hcp Zn."], "values": {"formation_energy_eV_per_atom": -0.051, "energy_above_hull_meV_per_atom": 18, "cohesive_energy_eV_per_atom": 1.72, "band_gap_eV": 0.0, "states_at_fermi_level_per_eV_per_atom": 0.16, "unenhanced_sommerfeld_coefficient_mJ_per_K2_per_mol_of_atoms": 0.38, "density_g_per_cm3": 7.92, "volume_Å3_per_atom": 13.62, "magnetic_order": "none", "dimensions_of_bonding": 3, "is_polar": false, "nearest_neighbours_Å": {"Ni–Zn": 2.58, "Zn–Zn": 2.61}, "neighbours": {"Ni": "12 Zn (6 at 2.58 and 6 at 2.72 Å) [anticuboctahedron]", "Zn1": "12 Zn (6 at 2.67 and 6 at 2.72 Å) [anticuboctahedron]", "Zn2": "12 Zn (3 at 2.63, 3 at 2.66 and 6 at 2.72 Å) [anticuboctahedron]", "Zn3": "10 Zn at 2.61 to 2.75 Å and 2 Ni at 2.72 Å [anticuboctahedron]", "Zn4": "12 Zn at 2.63 to 2.76 Å [anticuboctahedron]", "Zn5": "1 Ni at 2.58 Å and 11 Zn at 2.61 to 2.78 Å [anticuboctahedron]"}, "lowest_mixture_of_other_formulas": [{"formula": "Ni3Zn22", "space_group": "C2/m", "share_of_atoms": 0.521, "formation_energy_eV_per_atom": -0.132, "structure_is_from": "the Materials Project"}, {"formula": "Zn", "share_of_atoms": 0.479}], "energy_above_that_mixture_meV_per_atom": 18}, "structure": {"cell": {"a": 5.445, "c": 8.489}, "sites": [["Ni", "1a", 0, 0, 0], ["Zn", "1b", 0, 0, 0.5], ["Zn", "2h", "1/3", "2/3", 0.2542], ["Zn", "3j", 0.4981, 0.5019, 0], ["Zn", "3k", 0.5022, 0.4978, 0.5], ["Zn", "6n", 0.8367, 0.1633, 0.2437]], "relaxed_in": "r²SCAN", "before_relaxation": {"source": "a calculated one from the Alexandria database", "space_group": "P-6m2", "cell": {"a": 5.411, "c": 9.132}, "sites": [["Ni", "1a", 0, 0, 0], ["Zn", "1b", 0, 0, 0.5], ["Zn", "2h", "1/3", "2/3", 0.2553], ["Zn", "3j", 0.4979, 0.5021, 0], ["Zn", "3k", 0.5019, 0.4981, 0.5], ["Zn", "6n", 0.8357, 0.1643, 0.2397]]}}, "notes_on_the_results": {"notes": ["Another structure of this formula, one from Alexandria in space group P-6m2 too, with much the same sites, lies 7 meV per atom above the crystal.", "No lower state came from starting with parallel or opposed spins."]}, "run_times": {"relaxation_and_ground_state": ["The learned potential PET-OMat, first guess at the structure, which DFT may not use (16 atoms): 8 s on 4 vCPUs (Intel Xeon).", "r²SCAN single point, 6 runs (16 atoms): from 17 s (196 k-points, light settings) to 33 s (196 k-points, spin-polarised, light settings) on 4 vCPUs, summing to 2.5 min.", "r²SCAN single point, 4 runs: from 19 s (16 atoms, 1,152 k-points) to 32 s (32 atoms, 96 k-points, spin-polarised, light settings) on 16 vCPUs (AMD EPYC), summing to 1.7 min.", "r²SCAN relaxation, 2 runs (16 atoms): 19 s (245 k-points, 5 steps) and 30 s (1,152 k-points, 4 steps) on 16 vCPUs (AMD EPYC).", "r²SCAN single point with band energies (16 atoms, 245 k-points, bands at 95 k-points): 14 s on 16 vCPUs (AMD EPYC).", "Together these used 54 vCPU-minutes."]}}